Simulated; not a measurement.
{"formula": "Na5PuO6", "space_group": "C2/m", "property": "magnetic ground state among collinear orders", "method": {"name": "r²SCAN", "program": "dft", "known_error": "On compounds of Ce, Yb and the actinides in our tests, it told rightly whether a magnet has a net moment or is an antiferromagnet in 29 of 41, and gave moments to 30 of 43 that have no magnetic order."}, "notes": ["The moments are spins alone, and a site's is that within a sphere whose radius is about 0.4 of its atom's shortest bond.", "A label such as O1 counts that element's sites, in the structure's order.", "The values with spin–orbit coupling rest on a further run, with no atom moved and the spins started along c. All the others leave it out.", "A partly filled 5f shell has several states in r²SCAN, and a calculation can end in one that is up to 0.1 eV per atom above the lowest, with another gap and another ranking of the magnetic orders.", "The moments on plutonium are the spins alone, without the orbital moment, which opposes the spin and is usually as large or larger. The real moments on plutonium, and their order, may be quite different, or they may vanish.", "r²SCAN puts the filled 5f levels of plutonium too high and the empty ones too low, so the real gap may be much wider than r²SCAN's, as it was by 1.5 to 2 eV in our tests of three dioxides.", "With spin–orbit coupling a gap in r²SCAN is usually too narrow, so it needn't be nearer the real one than the gap without."], "caution": "Some of these results are doubtful; see the notes after them.", "values": {"magnetic_order": "ferromagnetic", "kind_of_order_is_decided_in_this_method": false, "net_moment_μB_per_formula_unit": 1.0, "magnetisation_T": 0.076, "site_moments_μB": {"Pu": 1.18, "O1": -0.07, "O2": -0.07}, "with_spin_orbit": {"sizes_of_spin_moments_μB": {"Pu": 1.09}, "net_spin_moment_μB_per_formula_unit": 0.97}, "without_it_on_the_same_k_points": {"sizes_of_spin_moments_μB": {"Pu": 1.18}, "net_spin_moment_μB_per_formula_unit": 1.0}, "list_of_orders": [{"order": "spins opposed in all of the Pu–Pu pairs at 5.70 Å and none at 5.74 Å", "energy_meV_per_magnetic_atom": -0.2}, {"order": "parallel spins", "energy_meV_per_magnetic_atom": 0}, {"order": "spins opposed in none of the Pu–Pu pairs at 5.70 Å and half at 5.74 Å", "energy_meV_per_magnetic_atom": 0.0}, {"order": "spins opposed in none of the Pu–Pu pairs at 5.70 Å and all at 5.74 Å", "energy_meV_per_magnetic_atom": 0.1}]}, "structure": {"cell": {"a": 5.769, "b": 9.918, "c": 5.698, "beta": 110.42}, "sites": [["Na", "2a", 0, 0, 0], ["Na", "4g", 0, 0.3249, 0], ["Na", "4h", 0, 0.1669, 0.5], ["Pu", "2d", 0, 0.5, 0.5], ["O", "4i", 0.2898, 0, 0.7108], ["O", "8j", 0.218, 0.3556, 0.7234]], "relaxed_in": "r²SCAN", "starting_structure": "a calculated one from the Open Quantum Materials Database"}, "ground_state": {"method": "r²SCAN", "program": "dft", "energy_above_hull_meV_per_atom": 0}, "notes_on_the_results": {"notes": ["By their coarse meshes of k-points, the list's energies can be several meV off.", "The lowest orders that were compared lie within 1 meV per magnetic atom of each other, so in this method the crystal would order only below about 10 K, if at all, unless other pairs of spins couple more strongly.", "The magnetic order is undecided, since the lowest states are too close to rank with confidence. One of them has opposed spins and no net moment, and the values are for another.", "No state is clearly lower than this one, of those found from seven collinear starts. The list's distances and energies, per Pu, are from rougher runs with fewer k-points, on the structure relaxed from parallel spins. With the full k-points, and relaxed only where that promised a gain, the best other state lies 0.2 meV per Pu lower. That is so slight that parallel spins are shown by convention. The gap depends on the order: in r²SCAN and on the same k-points, another state, with opposed spins and no net moment, has a gap that is 0.07 eV wider. The list leaves out further states, from +0.2 up."]}}